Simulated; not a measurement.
{"formula": "CsLaZn2Cl8", "space_group": "R-3", "property": "spin–orbit splittings at the band edges", "method": {"name": "r²SCAN with spin–orbit coupling", "program": "dft", "known_error": "In our tests on 11 semiconductors with no atom heavier than tellurium, r²SCAN's split-off energies were typically 5% under the measured ones (in Carrier and Wei, arXiv:cond-mat/0403409), while its gaps are usually too narrow, and its spin splittings have had only one test against measurement (Sakano et al., arXiv:1205.3005)."}, "notes": ["The bands, and so the gap, were made self-consistent with spin–orbit coupling, with no atom moved.", "The crystal has an inversion, which with time reversal keeps every level twofold, so no band's spins are split.", "Coordinates of k are in the reciprocal axes of the conventional cell.", "The remaining notes are on the crystal's structure and ground state.", "The gap of a halide in r²SCAN+rVV10 is typically 25 to 35% too narrow, by our tests."], "structure": {"cell": {"a": 6.469, "c": 27.936}, "sites": [["Cs", "3a", 0, 0, 0], ["La", "3b", 0, 0, 0.5], ["Zn", "6c", 0, 0, 0.2563], ["Cl", "6c", 0, 0, 0.3344], ["Cl", "18f", -0.0051, 0.3513, 0.4422]], "relaxed_in": "r²SCAN+rVV10", "starting_structure": "a calculated one from the Alexandria database"}, "values": {"r²SCAN_gap_without_the_coupling_eV": 3.98, "r²SCAN_gap_with_the_coupling_eV": 3.89, "valence_top_at": "Γ", "conduction_bottom_at": "zone-boundary point k = (0, 0, 1.5)", "valence_spin_splitting_meV": 0, "valence_spin_splitting_coefficient_α_eV_Å": 0, "conduction_spin_splitting_meV": 0, "conduction_spin_splitting_coefficient_α_eV_Å": 0}, "ground_state": {"method": "r²SCAN+rVV10", "program": "dft", "energy_above_hull_meV_per_atom": 56, "magnetic_order": "none"}, "notes_on_the_results": {"notes": ["Without the coupling, neither edge is a threefold level that lies clear of the other bands, so no split-off energy is given."]}, "run_times": {"this_property": ["r²SCAN single point, 2 runs (12 atoms): 9 s (32 k-points) and 20 s (196 k-points) on 4 vCPUs (Intel Xeon).", "r²SCAN single point with band energies (12 atoms, 32 k-points, bands at 51 k-points): 8 s on 16 vCPUs (Intel Xeon).", "r²SCAN single point with band energies, 2 runs (12 atoms, 32 k-points): 17 s (bands at 30 k-points) and 19 s (bands at 41 k-points) on 4 vCPUs (Intel Xeon).", "r²SCAN+SOC single point with band energies (12 atoms, 32 k-points, with a search for the band edges over many further k-points): 9 s on 16 vCPUs (Intel Xeon).", "Together these used 8.9 vCPU-minutes."]}}